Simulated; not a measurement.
{"formula": "Mn3FeRh2As3", "space_group": "Amm2", "property": "Bader charges", "method": {"name": "r²SCAN, with Bader's analysis of the density", "program": "our DFT code", "known_error": "In our tests on over 100 crystals, our DFT code's and VASP's mean charges of an element differed by 0.01 e in the median, and by about 0.3 e at most, in perchlorates, where our DFT code's match a calculation with all the electrons."}, "notes": ["Sites are numbered by element in the order of the structure's list, and are given only where an element's atoms differ by 0.05 e or more.", "A Bader charge is not an oxidation state: in a salt it's usually smaller, and in an alloy it also counts how the atoms share the space.", "Our own script averages the atoms' charges, and gives any maximum of the density on a bond between two like atoms of a non-metal or metalloid to those atoms.", "Electrons between the atoms, as in an electride, count as an atom's unless the density has a maximum there.", "The remaining notes are on the crystal's structure and ground state.", "r²SCAN puts the magnetic metals Cr, Fe and Co too low in energy beside many of their compounds, so one that has been made can seem unstable, most of all where that element is among its competing phases.", "r²SCAN can give a metal moments that are too large, or that the real one lacks, and can choose the wrong order.", "r²SCAN's large moments on Mn made several metals' volumes over 5% too large in our tests."], "structure": {"cell": {"a": 3.683, "b": 11.231, "c": 6.446}, "sites": [["Mn", "2a", 0, 0, 0], ["Mn", "4d", 0, 0.2067, 0.4036], ["Fe", "2b", 0.5, 0, 0.3399], ["Rh", "4e", 0.5, 0.1293, 0.734], ["As", "2a", 0, 0, 0.5895], ["As", "4e", 0.5, 0.1648, 0.1115]], "relaxed_in": "r²SCAN", "starting_structure": "a calculated one, made by putting other elements into a structure from the Materials Project or the Crystallography Open Database and relaxing it with the learned potential PET-OMat"}, "values": {"mean_charges_e": {"Mn": 0.94, "Fe": 0.37, "Rh": -0.49, "As": -0.73}, "charges_of_unlike_sites_e": {"As1": -0.61, "As2": -0.8}, "mean_basin_volumes_Å3": {"Mn": 11.4, "Fe": 12.0, "Rh": 16.9, "As": 17.8}}, "ground_state": {"method": "r²SCAN", "program": "our DFT code", "energy_above_hull_meV_per_atom": 23, "magnetic_order": "ferrimagnetic"}, "run_times": {"this_property": ["Our DFT code, r²SCAN single point with Bader charges (9 atoms, 704 k-points, spin-polarised): 1.7 min on 16 vCPUs (AMD EPYC)."]}}